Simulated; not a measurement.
{"formula": "K2Se2", "space_group": "P-62m", "property": "phonon spectrum", "method": {"name": "harmonic phonons by finite displacements in r²SCAN+rVV10", "program": "The DFT code for the forces and phonopy 4.13 for the interpolation, with our own scripts for the force constants and sums", "known_error": "In our tests of r²SCAN on insulators without moments, the highest optical frequency at Γ, without any longitudinal shift, was typically 1.3% from the measured one (91 crystals) and the entropy at 298 K 1.2% (62), with nine in ten within about 6 and 4%, but one soft polar mode was 30% too low."}, "notes": ["The force constants are from frozen waves at 4 distinct wavevectors, on a superlattice that is at least 11 Å across.", "The LO–TO splitting is from Born charges and ε∞ found by perturbation theory with r²SCAN.", "The sums over the modes are given whether or not the crystal survives to each temperature, and leave out anharmonicity and thermal expansion.", "An instability between the calculated wavevectors could be missed, as could a weak one to a uniform strain.", "The Debye temperature is that of a Debye spectrum with the same mean frequency, and can lie far from the usual one, which rests on the sound waves.", "The dispersion's lines are in the reciprocal axes of the conventional cell, and run from Γ up to the wave that doubles the primitive cell. A point with * is interpolated, which is least sure for the lowest branches, and can make a real mode imaginary. At ζ = 0 the longitudinal modes have their shift for that direction."], "caution": "The crystal's structure or ground state is in some doubt; see the notes after the results.", "structure": {"cell": {"a": 8.842, "c": 5.995}, "sites": [["K", "3f", 0.3146, 0, 0], ["K", "3g", 0.6489, 0, 0.5], ["Se", "2e", 0, 0, 0.2994], ["Se", "4h", "1/3", "2/3", 0.2019]], "relaxed_in": "r²SCAN+rVV10", "starting_structure": "a calculated one from the Materials Project"}, "values": {"has_imaginary_modes": false, "highest_frequency_cm-1": 272, "optical_frequencies_at_gamma_cm-1": [53, 53, 56, 58, 64, 64, 72, 72, 73, 73, 80, 80, 102, 107, 107, 109, 111, 118, 118, 118, 118, 126, 129, 129, 143, 143, 148, 148, 150, 150, 257, 257, 268], "frequencies_at_zone_boundary_cm-1": {"M": [38, 38, 39, 39, 42, 46, 61, 62, 66, 66, 69, 70, 72, 74, 94, 96, 100, 100, 109, 114, 115, 118, 121, 123, 123, 125, 126, 146, 150, 151, 155, 165, 166, 257, 257, 268], "L": [43, 46, 48, 51, 56, 58, 61, 67, 73, 73, 76, 79, 84, 86, 86, 102, 108, 108, 108, 113, 116, 126, 127, 129, 134, 136, 141, 143, 143, 146, 146, 150, 152, 261, 261, 272], "A": [47, 47, 58, 58, 63, 63, 66, 67, 67, 71, 71, 89, 89, 94, 94, 95, 95, 100, 100, 117, 118, 120, 127, 127, 131, 137, 141, 143, 143, 145, 145, 153, 153, 261, 262, 272]}, "dispersion_cm-1": {"(ζ, 0, 0)": {"ζ = 0": [0, 0, 0, 53, 53, 57, 58, 64, 64, 72, 72, 73, 73, 80, 80, 102, 107, 107, 109, 111, 117, 118, 118, 120, 126, 129, 130, 143, 147, 148, 150, 150, 177, 257, 257, 268], "ζ = 1/4*": [18, 21, 36, 49, 50, 56, 58, 59, 60, 67, 68, 71, 73, 81, 88, 100, 102, 103, 110, 112, 116, 119, 121, 122, 125, 126, 127, 145, 148, 150, 153, 155, 173, 257, 257, 268], "ζ = 1/2": [38, 38, 39, 39, 42, 46, 61, 62, 66, 66, 69, 70, 72, 74, 94, 96, 100, 100, 109, 114, 115, 118, 121, 123, 123, 125, 126, 146, 150, 151, 155, 165, 166, 257, 257, 268]}, "(ζ, ζ, 0)": {"ζ = 0": [0, 0, 0, 53, 53, 57, 58, 64, 64, 72, 72, 73, 73, 80, 80, 102, 107, 107, 109, 111, 117, 118, 118, 120, 126, 129, 130, 143, 147, 148, 150, 150, 177, 257, 257, 268], "ζ = 1/3*": [35, 35, 35, 41, 42, 42, 61, 61, 68, 71, 71, 74, 78, 78, 78, 98, 98, 98, 109, 113, 113, 121, 121, 122, 123, 123, 125, 149, 149, 151, 162, 162, 162, 257, 257, 268], "ζ = 1/2": [38, 38, 39, 39, 42, 46, 61, 62, 66, 66, 69, 70, 72, 74, 94, 96, 100, 100, 109, 114, 115, 118, 121, 123, 123, 125, 126, 146, 150, 151, 155, 165, 166, 257, 257, 268]}, "(0, 0, ζ)": {"ζ = 0": [0, 0, 0, 53, 53, 57, 58, 64, 64, 72, 72, 73, 73, 80, 80, 107, 107, 109, 111, 117, 117, 118, 118, 126, 129, 129, 130, 143, 143, 148, 148, 150, 150, 257, 257, 268], "ζ = 1/4*": [30, 30, 42, 61, 61, 62, 64, 64, 67, 68, 68, 82, 82, 83, 83, 104, 104, 106, 106, 112, 113, 123, 123, 124, 131, 139, 139, 144, 144, 144, 145, 151, 151, 259, 259, 270], "ζ = 1/2": [47, 47, 58, 58, 63, 63, 66, 67, 67, 71, 71, 89, 89, 94, 94, 95, 95, 100, 100, 117, 118, 120, 127, 127, 131, 137, 141, 143, 143, 145, 145, 153, 153, 261, 262, 272]}}, "density_of_states": {"bin_width_cm-1": 20, "percent_of_modes": [0, 3, 13, 18, 10, 14, 14, 16, 1, 0, 0, 0, 3, 5]}, "mean_frequency_cm-1": 112, "mean_frequency_by_element_cm-1": {"K": 116, "Se": 108}, "debye_temperature_of_the_mean_frequency_K": 215, "widest_gap_cm-1": 80, "branch_groups": [{"branches": 33, "range_cm-1": [0, 177], "kinetic_energy_percent": {"K": 54, "Se": 46}}, {"branches": 2, "range_cm-1": [257, 262], "kinetic_energy_percent": {"Se": 99}}, {"branches": 1, "range_cm-1": [268, 272], "kinetic_energy_percent": {"Se": 99}}], "zero_point_energy_meV_per_atom": 20.8, "vibrational_free_energy_meV_per_atom": {"50 K": 19, "100 K": 12, "200 K": -16, "298 K": -56, "600 K": -223, "1000 K": -505}, "vibrational_entropy_J_per_K_mol_atoms": {"50 K": 7.7, "100 K": 19.2, "200 K": 34.3, "298 K": 43.9, "600 K": 61.0, "1000 K": 73.7}, "isochoric_heat_capacity_J_per_K_mol_atoms": {"50 K": 12.6, "100 K": 19.8, "200 K": 23.4, "298 K": 24.2, "600 K": 24.8, "1000 K": 24.9}, "isochoric_specific_heat_at_298_K_J_per_g_K": 0.41, "mean_on_site_force_constant_N_per_m": {"K": 34, "Se": 80}, "rms_displacement_along_one_axis_at_298_K_Å": {"K": 0.155, "Se": 0.15}, "rms_displacement_along_one_axis_at_0_K_Å": {"K": 0.065, "Se": 0.054}, "rms_displacement_by_axis_at_298_K_Å": {"K": {"c": 0.163, "perpendicular to c": 0.15}, "Se": {"c": 0.136, "perpendicular to c": 0.157}}}, "ground_state": {"method": "r²SCAN+rVV10", "program": "dft", "energy_above_hull_meV_per_atom": 0, "magnetic_order": "none"}, "notes_on_the_results": {"notes": ["The optical frequencies at Γ are without the shift of the longitudinal modes, which takes none above the highest.", "The zone's boundary is listed only where a wave doubles the cell. The softest mode there has 76% of its kinetic energy on Se and 24% on K, and moves the atoms mostly along c.", "The remaining notes are on the crystal's structure and ground state.", "At its size, the gap in r²SCAN+rVV10 is typically 20 to 40% too narrow, by our tests, and can be under half the real one."]}, "run_times": {"this_property": ["r²SCAN+rVV10 single point (12 atoms, 72 k-points): 25 s on 4 vCPUs (AMD EPYC).", "r²SCAN+rVV10 single point, 33 runs: from 13 s (12 atoms, 72 k-points) to 34 s (24 atoms, 36 k-points) on 16 vCPUs (AMD EPYC), summing to 13 min.", "r²SCAN DFPT permittivity and Born charges with their ground state (12 atoms, 45 k-points, 96-point k-mesh for the density and further k-points of its own for the field's response): 75 s on 16 vCPUs (AMD EPYC).", "phonopy, phonon spectrum and thermal properties from given force constants (12 atoms): 3 s on 4 vCPUs (AMD EPYC).", "phonopy, phonon density of states from given force constants (12 atoms): 2 s on 4 vCPUs (AMD EPYC).", "phonopy, phonon dispersion from given force constants (12 atoms): 2 s on 4 vCPUs (AMD EPYC).", "Together these used 3.8 vCPU-hours."]}}